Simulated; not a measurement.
{"molecule": "SF2Cl", "what": "The cross section and rate for the ionisation of chlorodifluorosulfur by electrons, with its polarisability, in the gas", "formula": "ClF2S", "about": "Each species is calculated as one molecule in vacuum, in its lowest form found. Molecules are chosen to fill series, and some have never been made.", "series": ["The ions of MF2Cl, in the gas", "The ions of SF2X, in the gas", "The ions of SFₙCl, in the gas", "The ions of SF₃₋ₙClₙ, in the gas"], "method": {"structure": "The lowest form found of the neutral, a doublet, from starts that the learned potential OrbMol-v2 proposed. It was relaxed in ωB97X-D3(BJ), in PySCF.", "cross_section": "The binary-encounter-Bethe (BEB) model of Kim and Rudd (Phys. Rev. A 50, 3954), a formula with no fitted constant, on the binding and kinetic energies of Hartree–Fock orbitals from PySCF 2.15.1. Those are in def2-TZVP. The level with the largest share (90%) of the orbital that ωB97X-D3(BJ)'s ion lacks is moved to ωB97M-V's vertical ionisation energy, as is any that lies above that, and the others keep Hartree–Fock's energies, which are often too deep. The rates depend strongly on those levels, so they're rougher than the peak. It's the total over all the ions that a collision gives, but leaves out excitation followed by autoionisation. Orbitals of like energies are listed together. Atoms beyond Ne have that basis uncontracted, and SBKJC core potentials, after Huo and Kim (Chem. Phys. Lett. 319, 576). Ionisation from those cores is left out.", "on_G₀W₀'s_levels": "The same sum, on ωB97X-D3(BJ)'s orbitals in that basis, with their binding energies from PySCF's G₀W₀ (density-fitted, by analytic continuation), and with no level moved. Each estimates a band of the photoelectron spectrum, without spin–orbit coupling, though beyond about 20 eV a real band often breaks up into satellites. Levels that DFT puts deeper than 40 eV only keep DFT's energies, and are marked so. A level's make-up is Löwdin's, in the free atoms' orbitals. Each spin has levels of its own, which only roughly stand for the ion's multiplets.", "dipole_and_polarisability": "ωB97M-V without its VV10 term, in PySCF, with all electrons in x2c-TZVPPall and diffuse functions. The polarisability is the electronic part alone, from the dipole in small static fields."}, "checks_against_measurements": ["On 13 measured peak cross sections of main-group molecules (etchants, CO2 and halides of Si, Ga, Ge and Sn), BEB on Hartree–Fock's levels is off by a mean of 1.54 Å² (20.6%), and it misses the limits that were set beforehand (20% in values, 50% in their differences, and 85% of those with the right sign). Its mean signed error is -9.8%, and its largest is 3.71 Å². Its differences between related molecules are 38% off, and 10 of the 11 that are clearly not zero have the right sign. On those 13, BEB on G₀W₀'s levels is off by 22.7%, and misses the limits too. On 7 more (alcohols, oxides of nitrogen and C2H2), which are too few to judge, the two are off by 12.5% and 20.6%, or 16.1% and 19.5% with a rough value for SiMe4.", "The rates, and the cross sections away from the peak, aren't checked.", "On 240 measured photoelectron bands up to 20 eV, of 50 small closed-shell molecules with no metal (matched in order), G₀W₀ is off by a mean of 0.24 eV (1.6%) and at most 1.0 eV, which passes the limit of 3% that was set beforehand. On 58 measured first bands of closed shells, many with heavy atoms, G₀W₀ is off by a mean of 0.15 eV (1.3%) and at most 0.5 eV, which passes the limit of 3% that was set beforehand. Radicals' aren't checked.", "On 16 measured polarisabilities (of hydrides, halides, three metallocenes and OsO4), ωB97M-V is off by a mean of 0.31 Å³ (3.6%), which passes the limit of 6% that was set beforehand, as do its trends. It had no case like this one, so this counts as unchecked."], "vertical_ionisation_energy_eV": {"ωB97M-V": 10.26, "PBE0-D3(BJ)": 10.36, "r²SCAN-D4": 10.18, "B2GP-PLYP-D3(BJ)": 10.28, "CCSD(T)": 10.16}, "Hartree–Fock_orbitals_[binding_eV,kinetic_eV,electrons]": [[11.7, 37.4, 1, "moved to the ionisation energy"], [12.3, 33.5, 1], [12.8, 31.3, 1], [12.9, 23.8, 1], [13.2, 28.7, 2], [14.8, 34.5, 1], [17.7, 60.8, 1], [18.1, 89.0, 2], [18.5, 75.4, 1], [18.8, 64.1, 1], [19.3, 83.2, 1], [20.5, 75.5, 1], [21.1, 68.6, 2], [21.5, 68.8, 2], [21.9, 70.3, 1], [26.4, 45.3, 1], [27.7, 39.6, 1], [30.4, 18.5, 1], [31.4, 19.8, 1], [44.0, 103.6, 2], [46.3, 94.4, 2], [717.1, 1013.4, 4]], "BEB_cross_section_Å²": {"12 eV": 0.0999, "15 eV": 0.681, "20 eV": 1.97, "30 eV": 4.33, "50 eV": 6.69, "70 eV": 7.46, "100 eV": 7.59, "200 eV": 6.42, "500 eV": 3.97, "1000 eV": 2.46}, "its_peak": {"eV": 90, "Å²": 7.62}, "BEB_rate_coefficient_for_Maxwellian_electrons_m³_per_s": {"kT = 2 eV": {"value": 9.6e-17, "with_the_methods'_highest_and_lowest_ionisation_energies": [9.4e-17, 9.9e-17]}, "kT = 3 eV": {"value": 9.4e-16, "with_the_methods'_highest_and_lowest_ionisation_energies": [9.3e-16, 9.6e-16]}, "kT = 5 eV": {"value": 7.2e-15, "with_the_methods'_highest_and_lowest_ionisation_energies": [7.1e-15, 7.2e-15]}, "kT = 10 eV": {"value": 4.3e-14, "with_the_methods'_highest_and_lowest_ionisation_energies": [4.3e-14, 4.3e-14]}}, "on_G₀W₀'s_levels": {"G₀W₀_levels_[binding_eV,kinetic_eV,electrons,make-up]": [[10.4, 42.3, 1, "45% S 3p, 34% Cl 3p"], [11.8, 36.3, 1, "62% Cl 3p"], [12.1, 34.0, 1, "73% Cl 3p"], [12.2, 28.6, 1, "90% Cl 3p"], [12.4, 32.4, 2, "76% Cl 3p"], [13.3, 36.5, 1, "55% Cl 3p, 24% S 3p"], [15.7, 87.1, 3, "95% F 2p"], [16.4, 84.8, 1, "96% F 2p"], [16.5, 70.0, 2, "72% F 2p"], [18.0, 67.7, 1, "78% F 2p"], [18.6, 60.5, 2, "65% F 2p, 21% S 3p"], [18.9, 56.3, 1, "56% F 2p"], [19.3, 71.1, 2, "73% F 2p"], [23.8, 42.9, 2, "30% S 3s, 28% Cl 3s"], [26.4, 20.6, 2, "60% Cl 3s, 20% S 3s"], [37.5, 104.0, 2, "89% F 2s"], [39.8, 91.4, 2, "78% F 2s"], [675.3, 1012.9, 4, "100% F 1s", "DFT's"]], "BEB_cross_section_Å²": {"12 eV": 0.0881, "15 eV": 0.861, "20 eV": 2.46, "30 eV": 5.21, "50 eV": 7.82, "70 eV": 8.63, "100 eV": 8.7, "200 eV": 7.29, "500 eV": 4.49, "1000 eV": 2.77}, "its_peak": {"eV": 86, "Å²": 8.76}, "BEB_rate_coefficient_for_Maxwellian_electrons_m³_per_s": {"kT = 2 eV": 1.2e-16, "kT = 3 eV": 1.2e-15, "kT = 5 eV": 8.8e-15, "kT = 10 eV": 5.2e-14}, "agreement": "Its first level, at 10.43 eV, is 2% above ωB97M-V's vertical ionisation energy. Its peak is 15% above that on Hartree–Fock's levels, and its rate at kT = 3 eV is 23% above theirs."}, "in_ωB97M-V": {"dipole_moment_D": 0.84, "mean_polarisability_Å³": 6.67}, "atoms_in_ωB97X-D3(BJ)_Å": "S 0.000 0.000 0.000; F 1.472 -0.706 -0.243; F -0.220 0.029 -1.560; Cl -1.216 1.747 0.220", "run_times": ["ωB97X-D3(BJ) relaxations of a neutral species, with its vibrations, and its single points in four functionals and with spin–orbit coupling, and its ions at that structure, its Hartree–Fock orbitals and its dipole in small fields, in PySCF (4 atoms): 301 s on 4 vCPUs (AMD EPYC).", "ωB97X-D3(BJ) single points of a neutral and its cation, with the neutral's Hartree–Fock orbitals and G0W0 levels, in PySCF (4 atoms): 34 s on 4 vCPUs (AMD EPYC)."]}